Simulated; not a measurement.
{"formula": "Na2RaSnS4", "space_group": "I-42m", "property": "relaxed structure and formation energy", "method": {"name": "r²SCAN+rVV10", "program": "dft", "known_error": "On compounds with a large volume per atom in our tests, it missed measured formation enthalpies by 0.06 eV per atom and volumes by 1.7% on average."}, "notes": ["A learned potential took the relaxation's first steps, and DFT finished it. No distortion of lower symmetry was looked for, except any that an order of spins or orbitals brings, so the crystal may be unstable against one.", "The values with spin–orbit coupling rest on a further run, with no atom moved. All the others leave it out.", "The hull is built from a list of measured and predicted phases of these elements, in the same method. Most of those were relaxed by a learned potential and then loosely by DFT, which in a few left the potential's cell as it was.", "The formation energy is relative to bcc Na, bcc Ra, grey Sn and orthorhombic S₈.", "Our list of phases has no other structure of this formula, so none was compared.", "Nearly all the compounds of Ra from which the hull is built are copies of like elements' compounds, so a missing competing phase is likelier than usual.", "Radium has no stable isotope, so this crystal is radioactive.", "The gap in r²SCAN+rVV10 is typically 20 to 30% too narrow, by our tests."], "values": {"formation_energy_eV_per_atom": -1.386, "energy_above_hull_meV_per_atom": 0, "cohesive_energy_eV_per_atom": 3.85, "band_gap_eV": 2.94, "gap_is_direct": false, "least_direct_gap_eV": 2.96, "density_g_per_cm3": 3.99, "volume_Å3_per_atom": 26.98, "magnetic_order": "none", "formation_energy_with_spin_orbit_eV_per_atom": -1.384, "band_gap_with_spin_orbit_eV": 2.93, "least_direct_gap_with_spin_orbit_eV": 2.93, "dimensions_of_bonding": 3, "is_polar": false, "nearest_neighbours_Å": {"Sn–S": 2.4, "Na–S": 2.72, "Ra–S": 3.4}, "neighbours": {"Na": "4 S at 2.72 Å [NaS₄, with angles of 94 and 150°]", "Ra": "8 S (4 at 3.40 and 4 at 3.41 Å) [RaS₈ triangular dodecahedron]", "Sn": "4 S at 2.40 Å [SnS₄ tetrahedron]", "S": "1 Sn at 2.40 Å, 2 Na at 2.72 Å and 2 Ra at 3.40 and 3.41 Å"}, "lowest_mixture_of_other_formulas": [{"formula": "Na4SnS4", "space_group": "P-42_1c", "share_of_atoms": 0.482, "formation_energy_eV_per_atom": -1.152, "structure_is_from": "the Materials Project"}, {"formula": "Ra7Sn3S13", "space_group": "Pnma", "share_of_atoms": 0.411, "formation_energy_eV_per_atom": -1.716, "structure_is_by_analogy": true}, {"formula": "Na2SnS3", "space_group": "C2/c", "share_of_atoms": 0.107, "formation_energy_eV_per_atom": -1.053, "structure_is_by_analogy": true}], "energy_above_that_mixture_meV_per_atom": -13}, "structure": {"cell": {"a": 7.253, "c": 8.208}, "sites": [["Na", "4d", 0, 0.5, 0.25], ["Ra", "2a", 0, 0, 0], ["Sn", "2b", 0, 0, 0.5], ["S", "8i", 0.1939, 0.1939, 0.3364]], "relaxed_in": "r²SCAN+rVV10", "before_relaxation": {"source": "a guess, made by putting other elements into another crystal's structure, with its cell estimated from like compounds, by learned potentials and a fit to DFT's volumes", "space_group": "I-42m", "cell": {"a": 7.339, "c": 8.232}, "sites": [["Na", "4d", 0, 0.5, 0.25], ["Ra", "2a", 0, 0, 0], ["Sn", "2b", 0, 0, 0.5], ["S", "8i", 0.191, 0.191, 0.3353]]}}, "notes_on_the_results": {"notes": ["Through its 4 S, Na shares edges with 4 Ra, and corners with 4 Na (Na–S–Na 141°) and 4 Sn. Through its 8 S, Ra shares edges with 8 Na and 2 Sn, and corners with 8 Ra and 4 Sn. Through its 4 S, Sn shares edges with 2 Ra, and corners with 8 Na and 4 Ra.", "The relaxed crystal is itself among the listed phases, one built by analogy with a form of Na₂BaSnS₄.", "No moments survive from a start with parallel spins.", "The band gap is indirect, from the zone-boundary point k = (0, 0, 1) to Γ. The least direct gap lies at Γ. Here k is in the reciprocal axes of the conventional cell."]}, "run_times": {"relaxation_and_ground_state": ["The learned potential PET-MAD, first guess at the structure, which DFT may not use (8 atoms): 9 s on 4 vCPUs (Intel Xeon).", "r²SCAN+rVV10 single point, 3 runs (8 atoms): from 15 s (3×3×3 k-mesh) to 53 s (75 k-points, spin-polarised) on 4 vCPUs (Intel Xeon), summing to 1.7 min.", "r²SCAN+rVV10 relaxation (8 atoms, 75 k-points, 4 steps): 81 s on 4 vCPUs (Intel Xeon).", "r²SCAN+rVV10 single point with band energies, 2 runs (8 atoms, 75 k-points): 22 s (bands at 6 k-points) and 32 s (bands at 36 k-points) on 4 vCPUs (Intel Xeon).", "r²SCAN+rVV10+SOC single point with band energies (8 atoms, 3×3×3 k-mesh, bands at 6 k-points): 59 s on 4 vCPUs (Intel Xeon).", "Together these used 20 vCPU-minutes."]}}